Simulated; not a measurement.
{"step": "SiCH3* → CH3* + Si*", "face": "hexagonal MoSi₂(10-11)", "about": "Part of a network of reactions for the thermal atomic layer deposition of MoSi2 on itself. The slab was cut from the crystal at rev-vdW-DF2's lattice (a = 4.612, c = 6.600 Å), and is 6.8 Å thick, with its lowest 45% of atoms held and Si outermost. In rev-vdW-DF2 it had the lowest surface energy, by only 0.7%, of 24 endings of 6 low-index faces that aren't polar, each in its smallest cell, at chemical potentials midway between those of the film's equilibria with its two neighbouring solids. In rev-vdW-DF2's tests of this slab with Cl, CO and an adatom, a finer k-mesh than the energies' moved an energy of adsorption by up to 0.02 eV (1.5%), a wider cell (where the site was the same) by 0.02 eV (1.3%), and more held layers by 0.03 eV (2.0%), where the percentages are of those energies' mean size. The solid MoSi2 of a cycle's reactions is the usual form, against which this one's static energy is +0.028 eV an atom in rev-vdW-DF2. The film is taken to be this form of the crystal, though it may grow in another, or be amorphous.", "method": "Plane-wave PAW DFT in our DFT code. rev-vdW-DF2 made the structures and vibrations, from starts that learned potentials proposed, and r²SCAN+rVV10, optB88-vdW and RPBE are single points on those structures. optB88-vdW is close kin to rev-vdW-DF2, so their agreement shows little, and RPBE has no dispersion, so it binds large fragments too weakly. A star marks what is adsorbed. Each fragment is alone in its cell on a clean face, where a film that grows is crowded and rough. Energies are electronic, with no zero-point energy unless they say so. The slab is Mo18Si42, with its lowest 27 atoms held, in a cell of 1.07 nm² by 22.5 Å, with a dipole correction. Its k-mesh is 2×2 shifted for structures and 3×3 for energies, which are extrapolated from a Gaussian smearing of 0.2 eV. Each energy had a search for lower electronic states. rev-vdW-DF2's also tested for a magnet, and the other methods have spin only where it found one. Wavenumbers are with the slab held still, so by the reduced mass the stretch of a bond to one of its atoms is too low, by up to about half where that atom is much the lighter. Reactants and products are each at their lowest found, and apart, from runs that aren't among those timed here. Atoms count as bonded within 1.22 times the sum of their covalent radii plus 0.1 Å, and hollows of different stacking aren't told apart.", "search": "The learned potential PET-MAD began 18 scans and 40 guesses with the bonds half made, and refined the lowest, which it also tried at 24 other places. Another learned potential climbed from 32 copies of the lowest tops. DFT tried 4 of the lowest paths, and a lower one may exist. Moves between sites and conformers are taken to be faster than the step. One calculator jumped between all these structures, which is the likely cause of any warning on its trajectory's energy.", "known_errors": ["Against 15 barriers of small molecules on Ru, Rh, Ir and NiAl, derived from measurements (three are those of functionals that match molecular beams, one of them RPBE), the mean absolute error was 0.41 eV (46% of the mean size) in rev-vdW-DF2, 0.50 (55%) in r²SCAN+rVV10, 0.35 (39%) in optB88-vdW and 0.16 (18%) in RPBE. On average rev-vdW-DF2 put the 7 from the gas 0.56 eV (77%) too low, the 5 splittings on the surface 0.29 eV (31%) too low and the 3 recombinations 0.28 eV (22%) too high. In rev-vdW-DF2, 29 differences between them of over 0.2 eV (0.87 on average) were 58% off, and 86% had the right sign. So rev-vdW-DF2 missed our pass mark (0.2 eV and 25%, with differences under 50% off and 85% right in sign). RPBE met it. Trends between faces are barely tested. No measured case had a halogen, a precursor or a large ligand, or was on Mo or a silicide.", "A random 162 steps were searched again on PET-MAD alone, about three times as hard and from another seed. In rev-vdW-DF2 its top was over 0.1 eV lower (about 14% of a typical barrier) in 24, and that much higher in 11. Only 10 of the lower ones were converged saddles that lead to the products, and those were at most 0.5 eV lower.", "As a test of the program alone, VASP made r²SCAN+rVV10 single points on the same structures for 1099 steps of smaller fragments without spin. Its barriers differed from our DFT code's by a mean 0.004 eV (0.6% of their mean size), and by at most 0.03."], "outcome": "The top is a saddle that was converged on DFT's forces, with a negative curvature along its mode. DFT relaxations from its two sides gave the structures before and after it. Those could stop at 0.05 eV/Å, so either may be a shelf and no true minimum.", "top_above_the_reactants_eV": {"rev-vdW-DF2": 1.46, "r²SCAN+rVV10": 1.64, "optB88-vdW": 1.49, "RPBE": 1.57, "range": "0.18 eV, 12% of their mean size (0.18 eV without RPBE)"}, "reaction_energy_eV": {"rev-vdW-DF2": 0.12, "r²SCAN+rVV10": 0.03, "optB88-vdW": 0.12, "RPBE": 0.14, "range": "0.11 eV, 107% of their mean size (0.09 eV without RPBE)", "signs": "too near zero to tell"}, "rates": {"about": "By transition-state theory, at kT/h over the highest in free energy of the top and the two sides, with no tunnelling, diffusion or count of equivalent paths. Where two fragments meet, a constant is per site, and is to be multiplied by both coverages. The adsorbate's atoms vibrate harmonically on a rigid slab, with imaginary modes and those under 50 cm⁻¹ raised to that, which understates the entropy of what is loosely bound.", "°C": [200, 300, 400], "forward": {"rev-vdW-DF2_zero_point_change_to_the_top_eV": -0.04, "rev-vdW-DF2_prefactor_over_the_top_at_300_°C_per_s": "1.5e+12", "log10_rate_constant_per_s": {"rev-vdW-DF2": [-3.0, -0.3, 1.5], "r²SCAN+rVV10": [-4.9, -1.9, 0.2], "optB88-vdW": [-3.4, -0.6, 1.3], "RPBE": [-4.2, -1.3, 0.7], "range": [1.9, 1.6, 1.3], "range_without_RPBE": [1.9, 1.6, 1.3]}}, "backward": {"rev-vdW-DF2_zero_point_change_to_the_top_eV": -0.04, "rev-vdW-DF2_prefactor_over_the_top_at_300_°C_per_s": "2.8e+12", "log10_rate_constant_per_s": {"rev-vdW-DF2": [-1.5, 1.0, 2.7], "r²SCAN+rVV10": [-4.4, -1.4, 0.7], "optB88-vdW": [-1.9, 0.7, 2.4], "RPBE": [-2.4, 0.2, 2.1], "range": [2.9, 2.4, 2.0], "range_without_RPBE": [2.9, 2.4, 2.0]}}}, "in_rev-vdW-DF2": {"apart": {"SiCH3*": "Si to 2 Mo and 3 Si", "CH3*": "C to 1 Si", "Si*": "Si to 1 Mo and 4 Si"}, "along_the_path": {"before": {"eV_against_the_top_on_the_structures_mesh": -1.46, "parting_C1–Si5_Å": 1.89, "bonded": "Si to 2 Mo and 3 Si"}, "top": {"eV_against_the_top_on_the_structures_mesh": 0.0, "parting_C1–Si5_Å": 2.2, "bonded": "C to 1 Si; Si to 2 Mo and 3 Si"}, "after": {"eV_against_the_top_on_the_structures_mesh": -0.62, "parting_C1–Si5_Å": 3.1, "bonded": "C to 1 Si; Si to 2 Mo and 2 Si"}}, "at_the_top": {"bonds_to_the_slab_Å": {"C1–Si(s)": [2.27], "Si5–Mo(s)": [2.51, 2.73], "Si5–Si(s)": [2.6, 2.64, 2.66]}, "own_bonds_Å": {"C1–H2": 1.1, "C1–H3": 1.1, "C1–H4": 1.11, "C1–Si5": 2.2}, "bader_charge_e": -0.19, "bader_charges_e": {"C1": -0.61, "H2": 0.05, "H3": 0.05, "H4": 0.04, "Si5": 0.28}, "work_function_eV": {"clean": 5.07, "with_it": 4.72}, "d_band_centre_of_the_bonded_atoms_when_clean_eV": -0.19, "largest_move_of_a_slab_atom_Å": 0.36, "wavenumbers_cm-1": "241i 143 172 190 256 277 342 638 703 1187 1352 1379 2841 2954 3030", "structure_Å": "C1 0.00 0.00 1.69; H2 0.87 -0.45 2.19; H3 -0.46 0.78 2.32; H4 -0.79 -0.78 1.63; Si5 1.13 1.50 0.54; Si(s) -0.26 -0.43 -0.52; Mo(s) 1.83 0.79 -1.76; Mo(s) 0.49 3.57 -1.11; Si(s) 2.98 3.02 -0.57; Si(s) 3.65 0.72 0.20"}}, "run_times": ["a search for a fragment's poses with the learned potential PET-MAD (65 atoms): 156 s on 16 vCPUs (Intel Xeon).", "a search for a step's saddles with the learned potential PET-MAD (65 atoms): 1,613 s on 16 vCPUs (Intel Xeon).", "rev-vdW-DF2 search for a saddle and its ends in our DFT code, with the learned potential PET-MAD choosing the steps, 2 runs (65 atoms): 295 to 843 s each on 16 vCPUs (Intel Xeon).", "rev-vdW-DF2 relaxation of a slab in our DFT code (60 atoms): 35 s on 16 vCPUs (Intel Xeon).", "rev-vdW-DF2 single point on a slab in our DFT code, with a search for lower electronic states, 3 runs (60 to 65 atoms): 17 to 202 s each on 16 vCPUs (AMD EPYC).", "r²SCAN+rVV10 single point on a slab in our DFT code, with a search for lower electronic states, 2 runs (60 to 65 atoms): 61 to 154 s each on 16 vCPUs (AMD EPYC, Intel Xeon).", "optB88-vdW single point on a slab in our DFT code, with a search for lower electronic states, 2 runs (60 to 65 atoms): 30 to 101 s each on 16 vCPUs (AMD EPYC, Intel Xeon).", "RPBE single point on a slab in our DFT code, with a search for lower electronic states, 2 runs (60 to 65 atoms): 34 to 68 s each on 16 vCPUs (Intel Xeon).", "searches for saddles and their ends with a learned potential, and not DFT (65 atoms): 51 s on one shared H100.", "rev-vdW-DF2 force constants of an adsorbate by finite differences in our DFT code (65 atoms): 251 s on 16 vCPUs (AMD EPYC)."]}